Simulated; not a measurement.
{"formula": "LaTi2Al20", "space_group": "Fd-3m", "property": "sound speeds, the Debye temperature, and rough estimates of the thermal conductivity", "method": {"name": "Christoffel's equation for sound, starting from the crystal as relaxed in LAK", "program": "VASP 6.6.1", "run_in": "LAK", "by_quantity": ["Debye temperature, longitudinal speed of sound, transverse speed of sound: LAK, from the elastic constants"], "in_general": "The elastic constants, from strained cells in the ground state's own method, give the speeds and the Debye temperature. Cahill's model gives the conductivity of a glass, and Slack's formula a rough one for the crystal, with no scattering calculated and the anharmonicity guessed from Poisson's ratio. In our test on 51 measured crystals, with r²SCAN's elastic constants, Slack's was typically off by a factor of 2.6, either way. The ground state's own program gives the stresses. Our own scripts fit the elastic constants to them, and apply the published formulas."}, "structure": {"origin_choice": 2, "cell": {"a": 14.682}, "sites": [["La", "8a", 0.125, 0.125, 0.125], ["Ti", "16d", 0.5, 0.5, 0.5], ["Al", "16c", 0, 0, 0], ["Al", "48f", 0.4874, 0.125, 0.125], ["Al", "96g", 0.0589, 0.0589, 0.3264]], "relaxed_in": "LAK", "starting_structure": "a measured one from the Crystallography Open Database"}, "values": {"longitudinal_sound_speed_of_a_polycrystal_in_km/s": 7.6, "shear_sound_speed_of_a_polycrystal_in_km/s": 4.62, "Debye_mean_of_the_sound_speeds_in_km/s": 5.09, "highest_sound_speed_in_any_direction_in_km/s": 7.8, "lowest_sound_speed_in_any_direction_in_km/s": 4.27, "acoustic_impedance_of_a_polycrystal_in_MRayl": 24.7, "Debye_temperature_from_the_elastic_constants_in_K": 588, "least_lattice_thermal_conductivity_at_300_K_by_Cahill's_model_in_W/(m_K)": 1.14, "lattice_thermal_conductivity_at_300_K_by_Slack's_formula_in_W/(m_K)": null}, "notes_on_the_results": {"notes": ["Sound, from the elastic constants by VASP's LAK: in a polycrystal 7.60 km/s lengthwise and 4.62 in shear, from a bulk modulus of 95.2 GPa, a shear modulus of 69.3 GPa and a density of 3.25 g/cm³. Its acoustic impedance is 24.7 MRayl.", "The three waves' speeds in km/s are 7.32, 4.87 and 4.87 along a. Over all directions they range from 4.27 to 7.80.", "Debye temperature: 588 K, from a mean speed of 5.09 km/s, which is over the single crystal's directions and weights the slowest waves most.", "Cahill's model gives 1.14 W/(m K) at 300 K for the conductivity that its lattice would have as a glass, which is roughly the least that it could have.", "In LAK it is a metal, whose electrons carry and scatter heat, so Slack's estimate is left out."]}, "run_times": {"this_calculation": ["The learned potential PET-OMat, finite-difference Hessian to precondition DFT's relaxation, 2 runs (46 atoms): 14 s each on 4 vCPUs (AMD EPYC).", "VASP, LAK relaxation in a fixed cell for the elastic constants, 2 runs (46 atoms, 6×6×6 k-mesh, 3 steps): 56 min to 1.9 h each on 32 vCPUs.", "Together these used 89 vCPU-hours."]}}